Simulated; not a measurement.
{"formula": "BaYCuS3", "space_group": "Cmcm", "property": "elastic stiffness", "method": {"name": "r²SCAN, from the stresses under strains of about 1% with the atoms relaxed, at 0 K", "program": "dft", "known_error": "In our tests of r²SCAN on semiconductors and insulators without moments, the bulk modulus was typically 6% from the measured one (167 crystals), and the shear modulus 4%, mostly too high (57)."}, "notes": ["The constants are the independent ones, in Voigt's notation, with x along a and y in the plane of a and b.", "The first three moduli are a polycrystal's, as Hill's means of Reuss's and Voigt's bounds, and they give the sound speeds and the Debye temperature. The hydrostatic bulk modulus is a single crystal's, in the limit of zero pressure. The minimum conductivity is Cahill's estimate of what vibrations alone would carry in the same solid fully disordered, at high temperature, and isn't the crystal's.", "An elastically stable crystal can still have unstable vibrations.", "The remaining notes are on the crystal's structure and ground state.", "r²SCAN puts Cu's and Ag's filled d levels too high, so such a compound's gap is typically 0.6 to 1.1 eV too narrow, and can close."], "structure": {"cell": {"a": 4.012, "b": 13.524, "c": 10.242}, "sites": [["Ba", "4c", 0, 0.256, 0.25], ["Y", "4a", 0, 0, 0], ["Cu", "4c", 0, 0.5322, 0.25], ["S", "4c", 0, 0.9347, 0.25], ["S", "8f", 0, 0.3687, 0.5644]], "relaxed_in": "r²SCAN", "starting_structure": "a calculated one from the Materials Project"}, "values": {"bulk_modulus_GPa": 58.4, "shear_modulus_GPa": 30.9, "young_modulus_GPa": 78.9, "poisson_ratio": 0.27, "elastically_stable": true, "elastic_constants_GPa": {"C11": 126, "C12": 38.6, "C13": 24.3, "C22": 88.0, "C23": 33.5, "C33": 122, "C44": 12.5, "C55": 36.0, "C66": 44.9}, "density_g_per_cm3": 4.61, "hydrostatic_bulk_modulus_GPa": 58.0, "bulk_modulus_bounds_GPa": [58.0, 58.8], "shear_modulus_bounds_GPa": [27.2, 34.7], "universal_anisotropy_index": 1.4, "bulk_over_shear_modulus": 1.89, "young_moduli_along_x_y_z_GPa": [108, 70.4, 109], "linear_compressibilities_along_x_y_z_per_TPa": [4.68, 7.32, 5.24], "longitudinal_sound_speed_km_per_s": 4.65, "transverse_sound_speed_km_per_s": 2.59, "mean_sound_speed_km_per_s": 2.88, "debye_temperature_K": 301, "minimum_lattice_thermal_conductivity_W_per_m_K": 0.67}, "ground_state": {"method": "r²SCAN", "program": "dft", "energy_above_hull_meV_per_atom": 0, "magnetic_order": "none"}, "run_times": {"this_property": ["r²SCAN relaxation in a fixed cell for the elastic constants, 7 runs (12 atoms, 80 k-points): from 8 s (2 steps) to 13 s (4 steps) on 16 vCPUs, summing to 81 s."]}}